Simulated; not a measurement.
{"material": "Al0.83Sc0.17N with O on 6.25% of the anion sites and compensating vacancies on 2.08% of the cation sites, stress-free", "wanted": "its permittivity, stiffness and piezoelectric constants", "series": ["Wurtzites with 3 O on anion sites and 1 cation vacancy, in a cell of 48 formula units, stress-free: the host changes", "Al0.83Sc0.17N with 3n O on anion sites and n cation vacancies, in a cell of 48 formula units, stress-free: the number n changes"], "method": "Plane-wave PAW DFT in our DFT code, at 0 K, in a neutral periodic cell of 48 formula units, Al39Sc8N45O3, with a smooth cutoff centred at 570 eV (510 in HSE06). Structures were searched with the learned potential PET-MAD, and relaxed on the forces of r²SCAN+rVV10. The cations are in one fixed quasi-random arrangement. Vacancies and guest anions are on the lowest sites that a search of the stress-free phase found. The cell's a and c are relaxed, and it keeps its hexagonal shape. Values in r²SCAN, PBEsol, LDA and HSE06 are each relaxed again in that functional, on its own lattice. Gaps are between the last filled and the first empty level on four k-points that include Γ, after a search for lower electronic states. Optical permittivities and Born charges are by perturbation theory, on k-points that our DFT code refines. The ions' harmonic response, the stiffness and the Berry phases are by finite differences on the k-point (¼, ¼, ¼), and in HSE06 on those four points.", "definitions": "Permittivities are relative and at fixed strain, stiffnesses are at fixed field, and piezoelectric constants are the proper ones. All are those of one domain, with no part from moving walls, hopping defects or a change of phase. Axis 3 is c, from a cation to the anion that it bonds along c, and the tensors are averaged about it. d33f = e33/C33 and e31f = e31 − e33·C13/C33 are a clamped film's, kt² = e33²/(e33² + ε₀·ε33·C33), and the sound speed is the longitudinal one at open circuit. The effective polar frequency is that at which one vibration with all the Born charges' strength would give the ions' part of the permittivity. The shifts are means along axis 3, for a field or a strain along it, and linearity is tested only there. Coordinations are Hoppe's effective ones.", "known_errors": ["Mean errors of r²SCAN+rVV10 against measurements at room temperature, with marks that were set beforehand: undoped wurtzites' stiffness, 5% on 15 values (mark 10%); undoped wurtzites' piezoelectric constants, 17% on 6 values (mark 20%); undoped wurtzites' static permittivity, 8% on 5 values (mark 15%); AlScN's stiffness, 5% on 14 values (mark 10%) and 8% on 6 changes with doping (mark 50%); AlScN's piezoelectric constants e, 10% on 11 values (mark 20%) and 22% on 2 changes with doping (mark 50%); AlScN's piezoelectric constants d, 13% on 7 values (mark 30%); d33 in wurtzite alloys other than AlScN, 57% on 4 values (mark 30%), which misses; their gain in d33, 37% on 6 changes with doping (mark 50%); AlN alloys' coupling, 36% on 7 values (mark 30%) and 65% on 2 changes with doping (mark 50%), which misses; AlN alloys' sound speed, 6% on 5 values (mark 7%) and 20% on 3 changes with doping (mark 50%); AlN alloys' static permittivity, 19% on 8 values (mark 20%); wurtzites' optical permittivity, 12% on 11 values (mark 10%) and 37% on 5 changes with doping (mark 50%), which misses.", "For AlN and its alloys alone, the sizes were off by these amounts: static permittivity −35 to +15% (9 values); constants e −13 to +24% (14 values); constants d −22 to +28% (9 values); coupling −4 to +94% (7 values); stiffness −16 to +14% (19 values); optical permittivity −6 to −3% (3 values).", "Most alloys' measured values are films' or resonators', and laboratories differ by up to about half, so that error may not all be the method's. Strained films, GaN's piezoelectric constants and hosts other than AlN, GaN and ZnO weren't checked against measurements.", "Against denser k-meshes, in three alloys, the semilocal permittivities, stiffnesses and e33 moved by 0.2% at most, and the shears' e by under 2%.", "In 8 polar cells VASP, along our DFT code's patterns of shifts, differed on average by 12.6% in the ions' part of ε33, 1.2% in e33 and 0.3% in C33.", "In 12 nitride alloys, the standard deviation between two or three quasi-random arrangements was 0 to 8% in e33, 1 to 12% in d33f and 0 to 5% in ε33."], "phases": {"wurtzite": {"static_permittivity_33": {"r²SCAN+rVV10": 12.03, "r²SCAN": 12.16, "PBEsol": 12.87, "LDA": 12.54, "HSE06": 11.99}, "static_permittivity_11": {"r²SCAN+rVV10": 8.41, "r²SCAN": 8.44, "PBEsol": 8.92, "LDA": 8.74, "HSE06": 8.3}, "optical_permittivity_33": {"r²SCAN+rVV10": 4.72, "r²SCAN": 4.7, "PBEsol": 5.14, "LDA": 5.07, "HSE06": 4.55}, "optical_permittivity_11": {"r²SCAN+rVV10": 4.47, "r²SCAN": 4.45, "PBEsol": 4.84, "LDA": 4.78, "HSE06": 4.32}, "e33_C_per_m2": {"r²SCAN+rVV10": 2.2, "r²SCAN": 2.19, "PBEsol": 2.33, "LDA": 2.38, "HSE06": 2.26}, "e31_C_per_m2": {"r²SCAN+rVV10": -0.68, "r²SCAN": -0.65, "PBEsol": -0.69, "LDA": -0.73, "HSE06": -0.66}, "e15_C_per_m2": {"r²SCAN+rVV10": -0.28, "r²SCAN": -0.26, "PBEsol": -0.29, "LDA": -0.31, "HSE06": -0.27}, "d33_pm_per_V": {"r²SCAN+rVV10": 12.4, "r²SCAN": 12.2, "PBEsol": 15.2, "LDA": 15.2, "HSE06": 12.9}, "d31_pm_per_V": {"r²SCAN+rVV10": -4.5, "r²SCAN": -4.4, "PBEsol": -5.5, "LDA": -5.5, "HSE06": -4.6}, "d15_pm_per_V": {"r²SCAN+rVV10": -2.6, "r²SCAN": -2.5, "PBEsol": -3.0, "LDA": -3.0, "HSE06": -2.5}, "d33f_pm_per_V": {"r²SCAN+rVV10": 8.26, "r²SCAN": 8.24, "PBEsol": 9.74, "LDA": 9.53, "HSE06": 8.62}, "e31f_C_per_m2": {"r²SCAN+rVV10": -1.68, "r²SCAN": -1.63, "PBEsol": -1.84, "LDA": -1.93, "HSE06": -1.71}, "thickness_coupling_kt2_percent": {"r²SCAN+rVV10": 14.6, "r²SCAN": 14.4, "PBEsol": 16.6, "LDA": 17.0, "HSE06": 15.5}, "C33_GPa": {"r²SCAN+rVV10": 266, "r²SCAN": 265, "PBEsol": 240, "LDA": 250, "HSE06": 262}, "C11_GPa": {"r²SCAN+rVV10": 339, "r²SCAN": 338, "PBEsol": 316, "LDA": 331, "HSE06": 340}, "C12_GPa": {"r²SCAN+rVV10": 142, "r²SCAN": 139, "PBEsol": 138, "LDA": 146, "HSE06": 141}, "C13_GPa": {"r²SCAN+rVV10": 121, "r²SCAN": 119, "PBEsol": 119, "LDA": 127, "HSE06": 122}, "C44_GPa": {"r²SCAN+rVV10": 107, "r²SCAN": 107, "PBEsol": 98, "LDA": 102, "HSE06": 108}, "sound_speed_along_c_km_per_s": {"r²SCAN+rVV10": 9.69, "r²SCAN": 9.69, "PBEsol": 9.33, "LDA": 9.43, "HSE06": 9.67}, "gap_eV": {"r²SCAN+rVV10": 3.99, "r²SCAN": 4.0, "PBEsol": 3.53, "LDA": 3.52, "HSE06": 4.94}, "lattice_constants_A": {"r²SCAN+rVV10": [3.182, 4.977], "r²SCAN": [3.185, 4.989], "PBEsol": [3.189, 4.977], "LDA": [3.165, 4.932], "HSE06": [3.184, 4.975]}, "what_explains_them_in_r²SCAN+rVV10": {"c_over_a": 1.564, "mean_u": 0.3888, "least_and_most_buckling_of_a_column_A": [0.3, 0.65], "volume_per_cation_site_A3": 21.82, "density_g_per_cm3": 3.314, "by_element": {"Al": {"coordination": 4.0, "bond_A": 1.892, "bader_charge_e": 2.5, "born_charge_11_33_e": [2.58, 2.71], "shift_against_N_pm_per_MV_per_cm": 0.25, "shift_against_N_pm_per_percent_of_strain": 0.98}, "Sc": {"coordination": 4.0, "bond_A": 2.061, "bader_charge_e": 1.9, "born_charge_11_33_e": [2.95, 3.31], "shift_against_N_pm_per_MV_per_cm": 0.55, "shift_against_N_pm_per_percent_of_strain": 2.7}, "N": {"coordination": 3.8, "bond_A": 1.913, "bader_charge_e": -2.39, "born_charge_11_33_e": [-2.61, -2.8]}, "O": {"coordination": 2.8, "bond_A": 1.837, "bader_charge_e": -1.68, "born_charge_11_33_e": [-2.3, -2.14], "shift_against_N_pm_per_MV_per_cm": -0.03, "shift_against_N_pm_per_percent_of_strain": 0.15}}, "largest_shear_stress_that_the_held_shape_leaves_GPa": 0.9, "vacancies'_and_guest_anions'_sites": [{"what": "cation vacancy", "bonded_sites": ["N", "O", "O", "O"]}, {"what": "O", "bonded_sites": ["Al", "Al", "Al", "vacancy"], "nearest_vacancy_A": 1.9}, {"what": "O", "bonded_sites": ["Al", "Al", "Sc", "vacancy"], "nearest_vacancy_A": 1.9}, {"what": "O", "bonded_sites": ["Al", "Al", "Sc", "vacancy"], "nearest_vacancy_A": 1.9}], "effective_polar_frequency_11_33_per_cm": [640, 500], "ions'_part_of_the_permittivity_33": {"linear": 7.31, "between fields of ±1 MV/cm": 7.3}, "with_the_ions_clamped": {"e33_C_per_m2": -0.47, "C33_GPa": 406}, "ions'_part_of_e33_C_per_m2": {"linear": 2.66, "between strains of ±0.5%": 2.67}}}}, "changes": {"from": "AlN with Sc on 16.7% of the cation sites, stress-free", "the wurtzite phase's static permittivity along c": {"r²SCAN+rVV10": 1.11, "r²SCAN": 1.22, "PBEsol": 1.21, "LDA": 1.13, "HSE06": 1.13, "methods_agree_on_the_sign": "yes"}, "the wurtzite phase's e33, in C/m²": {"r²SCAN+rVV10": 0.21, "r²SCAN": 0.27, "PBEsol": 0.25, "LDA": 0.2, "HSE06": 0.25, "methods_agree_on_the_sign": "yes"}, "the wurtzite phase's d33 with its plane clamped, in pm/V": {"r²SCAN+rVV10": 1.28, "r²SCAN": 1.53, "PBEsol": 1.75, "LDA": 1.43, "HSE06": 1.51, "methods_agree_on_the_sign": "yes"}, "the wurtzite phase's thickness coupling kt², in %": {"r²SCAN+rVV10": 2.0, "r²SCAN": 2.6, "PBEsol": 2.8, "LDA": 2.1, "HSE06": 2.6, "methods_agree_on_the_sign": "yes"}, "the wurtzite phase's C33, in GPa": {"r²SCAN+rVV10": -19, "r²SCAN": -22, "PBEsol": -20, "LDA": -19, "HSE06": -21, "methods_agree_on_the_sign": "yes"}}, "r²SCAN+rVV10_structure_of_the_wurtzite_phase": {"cell_A": [[9.545, 0.0, 0.0], [0.0, 11.022, 0.0], [0.0, 0.0, 9.955]], "fractional_positions": {"Al": "0.0009 0.0014 0.0016; 0.1648 0.2485 0.0000; 0.9984 0.1646 0.2511; 0.1626 0.4119 0.2486; 0.9940 0.0026 0.5005; 0.1601 0.2496 0.5010; 0.9987 0.1670 0.7505; 0.1631 0.4129 0.7537; 0.0049 0.5024 0.9998; 0.1645 0.7515 0.0018; 0.0016 0.6709 0.2509; 0.1576 0.9217 0.2450; 0.9950 0.4975 0.5035; 0.9968 0.6677 0.7551; 0.1602 0.9223 0.7590; 0.3305 0.0004 0.0047; 0.4984 0.2512 0.0036; 0.3302 0.1701 0.2501; 0.5027 0.4074 0.2520; 0.5039 0.2432 0.4990; 0.3305 0.1614 0.7517; 0.3309 0.4991 0.0071; 0.4935 0.7503 0.9959; 0.5035 0.9214 0.2513; 0.5148 0.7521 0.5059; 0.5010 0.9192 0.7513; 0.8341 0.2507 0.9980; 0.6681 0.1626 0.2533; 0.6738 0.9981 0.5033; 0.8327 0.2497 0.5039; 0.6687 0.1666 0.7488; 0.8383 0.4188 0.7531; 0.6646 0.4994 0.9979; 0.8404 0.7502 0.0011; 0.8365 0.9190 0.2523; 0.6732 0.5003 0.5059; 0.8363 0.7484 0.5024; 0.6754 0.6708 0.7542; 0.8399 0.9149 0.7483", "Sc": "0.3295 0.9940 0.4899; 0.5013 0.4110 0.7459; 0.3283 0.6743 0.2601; 0.3315 0.4938 0.4855; 0.3266 0.6742 0.7200; 0.6688 0.0004 0.9921; 0.8367 0.4145 0.2457; 0.6659 0.6699 0.2434", "N": "0.9965 0.0039 0.1909; 0.1621 0.2473 0.1907; 0.9955 0.1657 0.4435; 0.1437 0.4088 0.4365; 0.0011 0.0025 0.6902; 0.1645 0.2472 0.6939; 0.9990 0.1661 0.9408; 0.1662 0.4140 0.9451; 0.0144 0.5103 0.1880; 0.1527 0.7616 0.1924; 0.0032 0.5038 0.6946; 0.0013 0.6653 0.9429; 0.1657 0.9198 0.9486; 0.3309 0.0021 0.2019; 0.5011 0.2428 0.1947; 0.3302 0.1785 0.4399; 0.5206 0.4062 0.4457; 0.3279 0.9940 0.6986; 0.4982 0.2302 0.6877; 0.3324 0.1661 0.9451; 0.4959 0.4167 0.9533; 0.3336 0.4865 0.2056; 0.4960 0.7659 0.1840; 0.3493 0.6746 0.4678; 0.5173 0.9134 0.4414; 0.3203 0.4919 0.6919; 0.5194 0.7586 0.6962; 0.3284 0.6641 0.9511; 0.4860 0.9140 0.9395; 0.6696 0.9996 0.2003; 0.8328 0.2362 0.1877; 0.6712 0.1622 0.4452; 0.8331 0.4142 0.4545; 0.6725 0.9996 0.6993; 0.8342 0.2518 0.6954; 0.6654 0.1815 0.9372; 0.8371 0.4188 0.9476; 0.6555 0.4927 0.1855; 0.8464 0.7584 0.1902; 0.6742 0.6649 0.4521; 0.8377 0.9131 0.4451; 0.6808 0.5076 0.6973; 0.8401 0.7508 0.6919; 0.6690 0.6691 0.9486; 0.8492 0.9102 0.9365", "O": "0.9755 0.6519 0.4339; 0.1444 0.9346 0.4256; 0.1432 0.7646 0.7165"}}, "run_times": ["one phase's search with PET-MAD, and its r²SCAN+rVV10 relaxations in our DFT code, 2 runs (95 atoms): 578 to 2,015 s each on 8 vCPUs (AMD EPYC).", "r²SCAN+rVV10 relaxations and responses to fields and strains, for 1 phase, in our DFT code (95 atoms): 773 s on 16 vCPUs (AMD EPYC).", "the phases relaxed again in r²SCAN, in our DFT code, with steps from PET-MAD (95 atoms): 45 s on 8 vCPUs (AMD EPYC).", "r²SCAN relaxations and responses to fields and strains, for 1 phase, in our DFT code (95 atoms): 546 s on 16 vCPUs (AMD EPYC).", "the phases relaxed again in PBEsol, in our DFT code, with steps from PET-MAD (95 atoms): 38 s on 8 vCPUs (Intel Xeon).", "PBEsol relaxations and responses to fields and strains, for 1 phase, in our DFT code (95 atoms): 291 s on 16 vCPUs (AMD EPYC).", "the phases relaxed again in LDA, in our DFT code, with steps from PET-MAD (95 atoms): 41 s on 8 vCPUs (AMD EPYC).", "LDA relaxations and responses to fields and strains, for 1 phase, in our DFT code (95 atoms): 236 s on 16 vCPUs (Intel Xeon).", "HSE06 relaxations and responses to fields and strains, for 1 phase, in our DFT code (95 atoms): 113 s on one H200."]}